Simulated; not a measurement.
{"formula": "RbCuZrSe3", "space_group": "Cmcm", "property": "an insulator's quasiparticle gap, as photoemission measures it", "method": {"name": "G₀W₀, starting from the crystal as relaxed in r²SCAN+rVV10", "program": "dft", "settings": {"start": "HSE06"}, "as_run": ["G₀W₀ from HSE06, by the DFT code, on the structure that r²SCAN+rVV10 relaxed in the DFT code, with the screening's full dependence on frequency and without spin–orbit coupling or phonons."], "by_quantity": ["band gap, least direct gap: G₀W₀ from HSE06"], "in_general": "One step of many-body perturbation theory corrects a starting functional's band edges for screened exchange and correlation. Excitons, phonons and spin–orbit coupling, which usually lower absorption edges, are left out. Started from r²SCAN it averaged 0.1 eV above 24 simple solids' measured gaps, and started from HSE06 0.3, scattering by 0.2. Those tests extrapolated the basis, where this calculation takes the DFT code's correction for it, and their errors needn't hold where compact d or f levels form a band edge. The DFT code calculates the quasiparticle levels. Our own scripts extrapolate them in k-points, apply the DFT code's correction for the incomplete basis, interpolate the corrections onto the crystal's denser bands, and for heavy atoms may estimate spin–orbit coupling from its effect in r²SCAN."}, "notes": ["G₀W₀ from HSE06, by the DFT code, on the structure that r²SCAN+rVV10 relaxed in the DFT code, with the screening's full dependence on frequency and without spin–orbit coupling or phonons."], "caution": "Some of these results are doubtful; see the notes after them.", "structure": {"cell": {"a": 3.891, "b": 15.067, "c": 10.187}, "sites": [["Rb", "4c", 0, 0.2543, 0.25], ["Cu", "4c", 0, 0.5346, 0.25], ["Zr", "4a", 0, 0, 0], ["Se", "4c", 0, 0.9374, 0.25], ["Se", "8f", 0, 0.3791, 0.5518]], "relaxed_in": "r²SCAN+rVV10", "starting_structure": "a calculated one from the Alexandria database"}, "values": {"band_gap_by_G₀W₀_from_HSE06_in_eV": 1.33, "least_direct_gap_by_G₀W₀_from_HSE06_in_eV": 1.33, "excess_of_the_least_direct_gap_over_the_band_gap_by_G₀W₀_from_HSE06_in_eV": 0}, "notes_on_the_results": {"notes": ["Band gap by G₀W₀: 1.33 eV, direct, at Γ. Other k-points, in another valley or along a flat band, lie so near an edge in energy that whether the gap is direct is too close to tell. Taken at face value, the valence band is 0.04 eV lower at a point near k = (0, 0.67, 0) than at Γ, and the conduction band is 0.02 eV higher at the zone-boundary point k = (0, 1, 0) than at Γ. Here k is in the reciprocal axes of the conventional cell.", "In HSE06, G₀W₀'s two edge states lie 1.00 eV apart. With bare exact exchange in place of HSE06's exchange and correlation they would lie 7.8 eV apart, so screening takes back 6.5 eV. The quasiparticles' weights Z are 0.76 at the top and 0.77 at the bottom.", "Convergence: 48 k-points, with the screening and the empty bands cut off at 100 eV, give an unconverged 1.05 eV between the final edge states. Extrapolating the mesh, from 24 and 48 points, changes that by +0.01 eV. The DFT code's own correction for the incomplete basis, taken from two further runs on that finer mesh, one without it and one with it and with the program's own choice of bands and screening cutoff, changes those states' separation by +0.26 eV. The numerical error is about ±0.25 eV, mostly from the basis. That error's share from the basis isn't measured for this crystal, but is taken as 40% of the correction, and at least 0.25 eV.", "The compact d levels of Cu converge very slowly with the basis in GW, so where they form a band edge, the gap rests on the DFT code's correction for that basis, and may be off by a few tenths of an eV. Spin–orbit coupling narrows r²SCAN's gap by 0.03 eV."], "on_the_method": {"caveats": ["The compact d levels of Cu converge very slowly with the basis in GW, so where they form a band edge, the gap rests on the DFT code's correction for that basis, and may be off by a few tenths of an eV.", "The numerical error is about ±0.25 eV, mostly from the basis. That error's share from the basis isn't measured for this crystal, but is taken as 40% of the correction, and at least 0.25 eV."], "uncertainty_of_the_calculation": {"band gap": "0.25 eV"}}}, "run_times": {"this_calculation": ["G₀W₀@HSE06 quasiparticle energies with their ground state (12 atoms, 24 k-points, 766 bands, 100 eV screening cutoff): 73 s on 16 vCPUs (AMD EPYC).", "G₀W₀@HSE06 quasiparticle energies with their ground state (12 atoms, 48 k-points, 766 bands, 100 eV screening cutoff): 61 s on 60 vCPUs (AMD EPYC).", "G₀W₀@HSE06 quasiparticle energies without the basis correction, with their ground state (12 atoms, 48 k-points, 766 bands, 100 eV screening cutoff): 2.9 min on 16 vCPUs (Intel Xeon).", "G₀W₀@HSE06 quasiparticle energies with the basis correction, with their ground state (12 atoms, 48 k-points, 482 bands, 100 eV screening cutoff): 2.3 min on 16 vCPUs (Intel Xeon).", "r²SCAN+rVV10 single point with band energies (12 atoms, 80 k-points, bands at 11 k-points): 19 s on 4 vCPUs (Intel Xeon).", "r²SCAN single point, 2 runs (12 atoms): 22 s (48 k-points) and 30 s (144 k-points) on 4 vCPUs (Intel Xeon).", "r²SCAN single point with band energies (12 atoms, 80 k-points, bands at 99 k-points): 20 s on 16 vCPUs (AMD EPYC).", "r²SCAN single point with band energies (12 atoms, 80 k-points, bands at 8 k-points): 15 s on 4 vCPUs (Intel Xeon).", "r²SCAN+SOC single point with band energies (12 atoms, 81 k-points, with a search for the band edges over many further k-points): 15 s on 16 vCPUs (AMD EPYC).", "Together these used 3.0 vCPU-hours."]}}